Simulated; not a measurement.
{"material": "amorphous Si₁O₀.₄₄N₁.₀₄ on InGaAs₂", "family": "amorphous insulators on silicon, germanium and other cubic channels", "design": {"channel": "InGaAs2", "host": "Si", "guest": null, "share": 0.5, "nitrogen": 0.7}, "what": "one periodic stack of amorphous Si₁O₀.₄₄N₁.₀₄ and InGaAs₂(001), with two interfaces", "formula": "Ga24In24As40N82O35Si73", "method": "A stack is periodic, with two abrupt interfaces on InGaAs₂(001), and has no native oxide, interlayer, hydrogen or fixed charge. Both of the channel's faces end in Ga and In. The insulator has just enough extra anions to take the electrons of the faces' cut bonds. The channel is an unstrained, ordered cell of eight atoms, and not a random alloy. The insulator was melted and quenched between the faces by the learned potential PET-MAD, with every mass set to 25 u, under restraints that keep the channel whole, its back bonds free of anions, the anions apart and the film unpolarised. Then r²SCAN relaxed it for up to about eight steps at one k-point, with the channel's inner planes held, and lined up the two sides by the potentials at their atoms. The insulator's edges are medians over 5 cells of the glass alone, which PET-MAD quenched and r²SCAN relaxed. They are from PBE0 with 1/ε∞ of exact exchange, in one snapshot of PET-MAD's zero-point and 300 K vibrations. The channel's edges are HSE06's at r²SCAN's lattice, with the valence edge raised as spin–orbit coupling raises r²SCAN's. The code is our DFT code, but for the channel's lattice and spin–orbit shift and the glass's ε∞, which are VASP's.", "check_against_measurements": {"summary": "This method failed its check, against internal photoemission from one group on 12 channels and photoemission from seven groups on silicon. Between channels, a change in the insulator's conduction edge over the channel's valence edge was 0.68 eV off (root mean square), where 0.5 was allowed and predicting no change gives 0.70. A change of insulator was 0.69 eV off for electrons, against 0.64, and 0.87 for holes, against 0.92. Without silica, both were about twice as far off as predicting no change. Against internal photoemission, the conduction edges of insulators other than silica lay 0.5 eV too low on silicon, on average, and 0.5 eV too high on germanium. Barriers for holes were 0.7 eV too high on average, and Al₂O₃'s and HfO₂'s on silicon 0.9 to 2.3 eV too high. Nine of the alloy channels weren't compared, SiGe among them. The channel's gap, which the barrier for electrons subtracts, is unchecked, as are the density, the permittivity and the bonds.", "properties": {}}, "caveats": ["The potential feels no long-range field, and it sets where the ions near the interface end up, and so the interface's dipole. Melting eight pairs again in r²SCAN moved their mean barriers by up to 0.7 eV, and the standard errors leave that out.", "A stack has a gap if r²SCAN gives it over 0.3 eV at its one k-point. The others are averaged in, and the mean is unsound if they are the majority.", "By our own rule, a cell is partly crystallised if its cations' strongest Bragg peak is over half a perfect crystal's. Glassy ones have 0.15 to 0.4 of it, and some lie between.", "The hybrid's gaps of these glasses can miss those of real films by about 2 eV either way. Silica's is 9.9 eV against a measured 8.9 (Afanas'ev and Stesmans, 2000)."], "this_stack": {"electron_barrier_ev": 2.886, "hole_barrier_ev": 2.382, "r2scan_gap_at_one_k_point_ev": 1.265}, "mean_of_all_stacks": {"electron_barrier_ev": null, "hole_barrier_ev": null, "percent_with_a_gap": 20.0}, "partly_crystallised": false, "strongest_bragg_peak_of_the_cations": 0.139, "mean_atom_of_the_channel_faces": {"bonds_to_insulator_anions": 1.875, "bonds_to_insulator_cations": 0.312, "bonds_along_the_face": 0.0, "share_with_under_four_bonds": 0.125}, "largest_force_left_ev_angstrom": 0.08, "quench_ps": 13.8, "structure_from_learned_potential": {"lattice_angstrom": [[11.782, 0.0, 0.0], [0.0, 11.782, 0.0], [0.0, 0.0, 34.986]], "sites_fractional": [["Ga", 0.9873, 0.0058, 0.4132], ["In", 0.2727, 0.2691, 0.4087], ["Ga", 0.977, 0.5018, 0.4236], ["In", 0.2275, 0.7901, 0.4238], ["Ga", 0.4527, 0.9801, 0.4206], ["In", 0.7617, 0.2713, 0.4312], ["Ga", 0.4943, 0.4801, 0.4226], ["In", 0.6997, 0.7154, 0.4096], ["As", 0.1038, 0.3826, 0.3806], ["As", 0.3962, 0.1257, 0.373], ["As", 0.1035, 0.8813, 0.3711], ["As", 0.3754, 0.6355, 0.3868], ["As", 0.6192, 0.3674, 0.3796], ["As", 0.8725, 0.1418, 0.3807], ["As", 0.5936, 0.8773, 0.3776], ["As", 0.8841, 0.6333, 0.3783], ["Ga", 0.9992, 0.2536, 0.3369], ["In", 0.2519, 0.0015, 0.3352], ["Ga", 0.9984, 0.749, 0.3338], ["In", 0.25, 0.5079, 0.3398], ["Ga", 0.5093, 0.2529, 0.3349], ["In", 0.7466, 0.0009, 0.3381], ["Ga", 0.4884, 0.7423, 0.3366], ["In", 0.7502, 0.496, 0.3375], ["As", 0.1151, 0.125, 0.2947], ["As", 0.385, 0.375, 0.2947], ["As", 0.1151, 0.625, 0.2947], ["As", 0.385, 0.875, 0.2947], ["As", 0.6151, 0.125, 0.2947], ["As", 0.885, 0.375, 0.2947], ["As", 0.6151, 0.625, 0.2947], ["As", 0.885, 0.875, 0.2947], ["Ga", 0.0, 0.0, 0.2526], ["In", 0.25, 0.25, 0.2526], ["Ga", 0.0, 0.5, 0.2526], ["In", 0.25, 0.75, 0.2526], ["Ga", 0.5, 0.0, 0.2526], ["In", 0.75, 0.25, 0.2526], ["Ga", 0.5, 0.5, 0.2526], ["In", 0.75, 0.75, 0.2526], ["As", 0.1151, 0.375, 0.2105], ["As", 0.385, 0.125, 0.2105], ["As", 0.1151, 0.875, 0.2105], ["As", 0.385, 0.625, 0.2105], ["As", 0.6151, 0.375, 0.2105], ["As", 0.885, 0.125, 0.2105], ["As", 0.6151, 0.875, 0.2105], ["As", 0.885, 0.625, 0.2105], ["Ga", 0.0, 0.25, 0.1684], ["In", 0.25, 0.0, 0.1684], ["Ga", 0.0, 0.75, 0.1684], ["In", 0.25, 0.5, 0.1684], ["Ga", 0.5, 0.25, 0.1684], ["In", 0.75, 0.0, 0.1684], ["Ga", 0.5, 0.75, 0.1684], ["In", 0.75, 0.5, 0.1684], ["As", 0.1151, 0.125, 0.1263], ["As", 0.385, 0.375, 0.1263], ["As", 0.1151, 0.625, 0.1263], ["As", 0.385, 0.875, 0.1263], ["As", 0.6151, 0.125, 0.1263], ["As", 0.885, 0.375, 0.1263], ["As", 0.6151, 0.625, 0.1263], ["As", 0.885, 0.875, 0.1263], ["Ga", 0.0085, 0.9948, 0.0873], ["In", 0.2499, 0.2547, 0.084], ["Ga", 0.9948, 0.5031, 0.0858], ["In", 0.2654, 0.7351, 0.083], ["Ga", 0.506, 0.9946, 0.0871], ["In", 0.7504, 0.2553, 0.0824], ["Ga", 0.5054, 0.4994, 0.081], ["In", 0.7521, 0.7414, 0.0829], ["As", 0.1078, 0.3808, 0.0449], ["As", 0.404, 0.1309, 0.0472], ["As", 0.1325, 0.8808, 0.0475], ["As", 0.3963, 0.6138, 0.0354], ["As", 0.6353, 0.3807, 0.0302], ["As", 0.8925, 0.1173, 0.046], ["As", 0.6059, 0.8648, 0.0446], ["As", 0.8746, 0.6044, 0.0389], ["Ga", 0.0014, 0.2396, 0.0046], ["In", 0.2871, 0.9925, 0.0073], ["Ga", 0.9979, 0.7567, 0.0166], ["In", 0.2213, 0.5128, 0.9979], ["Ga", 0.5588, 0.2002, 0.0066], ["In", 0.7522, 0.9886, 0.01], ["Ga", 0.4764, 0.7792, 0.993], ["In", 0.7784, 0.4697, 0.9718], ["Si", 0.4092, 0.6471, 0.75], ["O", 0.8994, 0.9057, 0.4458], ["N", 0.2389, 0.2138, 0.8911], ["O", 0.0119, 0.0632, 0.7169], ["N", 0.2673, 0.5391, 0.5585], ["Si", 0.4645, 0.2144, 0.7906], ["Si", 0.6505, 0.4072, 0.7927], ["N", 0.4586, 0.6677, 0.606], ["O", 0.9103, 0.6524, 0.7216], ["Si", 0.2996, 0.1813, 0.5955], ["N", 0.7202, 0.767, 0.7559], ["Si", 0.5232, 0.1504, 0.5301], ["N", 0.7773, 0.2748, 0.4922], ["O", 0.6913, 0.8961, 0.5153], ["Si", 0.9456, 0.4363, 0.576], ["Si", 0.757, 0.5836, 0.5549], ["N", 0.6483, 0.1869, 0.8269], ["O", 0.1242, 0.5721, 0.73], ["Si", 0.1603, 0.727, 0.9459], ["O", 0.5308, 0.1355, 0.6858], ["Si", 0.0861, 0.9288, 0.9085], ["N", 0.0067, 0.0216, 0.7942], ["Si", 0.0948, 0.7854, 0.6296], ["N", 0.4564, 0.6066, 0.5204], ["Si", 0.8566, 0.3925, 0.5017], ["N", 0.8272, 0.1178, 0.9206], ["N", 0.7662, 0.5153, 0.5115], ["N", 0.2627, 0.1851, 0.4631], ["Si", 0.7738, 0.649, 0.8956], ["Si", 0.0345, 0.3412, 0.7921], ["N", 0.825, 0.7133, 0.5544], ["O", 0.2961, 0.9632, 0.431], ["Si", 0.7569, 0.9177, 0.7475], ["Si", 0.866, 0.0606, 0.5883], ["N", 0.7122, 0.5268, 0.9157], ["Si", 0.3182, 0.4029, 0.5565], ["N", 0.7696, 0.035, 0.7776], ["Si", 0.5481, 0.0419, 0.7205], ["N", 0.252, 0.9655, 0.5045], ["Si", 0.3289, 0.0025, 0.5391], ["N", 0.1735, 0.4394, 0.865], ["Si", 0.2286, 0.2511, 0.7501], ["N", 0.2796, 0.828, 0.8162], ["N", 0.7304, 0.7226, 0.6272], ["Si", 0.2228, 0.0437, 0.466], ["Si", 0.9368, 0.2053, 0.6319], ["Si", 0.8506, 0.9881, 0.9005], ["N", 0.7071, 0.9428, 0.9161], ["Si", 0.2098, 0.7809, 0.704], ["N", 0.3293, 0.7809, 0.6708], ["Si", 0.3105, 0.1131, 0.8639], ["O", 0.1883, 0.389, 0.6475], ["O", 0.1836, 0.1336, 0.767], ["O", 0.5473, 0.8083, 0.6553], ["Si", 0.7357, 0.5239, 0.4653], ["N", 0.5484, 0.3759, 0.7069], ["N", 0.9776, 0.7713, 0.6012], ["O", 0.5855, 0.968, 0.8473], ["N", 0.1205, 0.2358, 0.9675], ["O", 0.8768, 0.861, 0.9923], ["Si", 0.8715, 0.0534, 0.814], ["N", 0.2052, 0.7102, 0.6064], ["O", 0.0864, 0.0647, 0.9142], ["Si", 0.8232, 0.7824, 0.6007], ["Si", 0.8079, 0.9363, 0.5362], ["N", 0.8975, 0.8754, 0.7421], ["O", 0.2473, 0.6283, 0.4835], ["N", 0.9479, 0.8985, 0.9179], ["N", 0.6174, 0.2292, 0.5576], ["N", 0.681, 0.7591, 0.8782], ["O", 0.9408, 0.8722, 0.5206], ["O", 0.6689, 0.9734, 0.716], ["Si", 0.1341, 0.301, 0.8685], ["N", 0.2172, 0.0535, 0.8331], ["Si", 0.3375, 0.716, 0.6259], ["N", 0.8692, 0.1892, 0.8265], ["Si", 0.3154, 0.9438, 0.934], ["Si", 0.8698, 0.7362, 0.7577], ["N", 0.3339, 0.9747, 0.885], ["N", 0.8266, 0.0831, 0.5407], ["N", 0.0766, 0.6719, 0.5359], ["N", 0.8571, 0.569, 0.8652], ["O", 0.9844, 0.2642, 0.7554], ["N", 0.9568, 0.3781, 0.5341], ["N", 0.1438, 0.8775, 0.7395], ["N", 0.8013, 0.7259, 0.9364], ["O", 0.5864, 0.1331, 0.8987], ["Si", 0.5955, 0.6941, 0.6327], ["N", 0.0949, 0.7814, 0.4665], ["N", 0.7857, 0.3147, 0.8905], ["N", 0.2149, 0.1592, 0.6352], ["N", 0.6244, 0.1064, 0.4979], ["N", 0.0605, 0.5163, 0.5947], ["O", 0.5819, 0.7543, 0.9554], ["Si", 0.914, 0.7999, 0.9514], ["Si", 0.5321, 0.3033, 0.5898], ["O", 0.5912, 0.5655, 0.654], ["N", 0.5761, 0.3253, 0.6367], ["N", 0.5511, 0.1202, 0.7627], ["Si", 0.4444, 0.3866, 0.7474], ["N", 0.2857, 0.0738, 0.9537], ["Si", 0.0156, 0.9594, 0.7486], ["O", 0.135, 0.92, 0.6326], ["N", 0.9627, 0.4527, 0.8037], ["N", 0.0943, 0.2472, 0.8247], ["N", 0.4092, 0.3554, 0.4406], ["O", 0.0434, 0.5544, 0.4668], ["N", 0.0795, 0.0176, 0.4582], ["Si", 0.1442, 0.0465, 0.6132], ["N", 0.1612, 0.2455, 0.7067], ["N", 0.3087, 0.4062, 0.5077], ["Si", 0.9189, 0.5722, 0.8205], ["N", 0.0256, 0.7201, 0.9638], ["Si", 0.6865, 0.1564, 0.7801], ["N", 0.1874, 0.8651, 0.9355], ["N", 0.9504, 0.3516, 0.6205], ["Si", 0.6798, 0.089, 0.9302], ["Si", 0.2314, 0.822, 0.7741], ["O", 0.2451, 0.674, 0.9767], ["Si", 0.7649, 0.2645, 0.8443], ["N", 0.668, 0.5157, 0.7564], ["Si", 0.0689, 0.4428, 0.6351], ["Si", 0.1536, 0.6077, 0.5729], ["Si", 0.0551, 0.3463, 0.9444], ["N", 0.3553, 0.5072, 0.7434], ["N", 0.1709, 0.375, 0.7699], ["Si", 0.6762, 0.7987, 0.9278], ["Si", 0.0214, 0.2009, 0.7164], ["Si", 0.5777, 0.9698, 0.502], ["N", 0.4301, 0.1541, 0.836], ["O", 0.2516, 0.2953, 0.575], ["Si", 0.6214, 0.4383, 0.6629], ["N", 0.8172, 0.9234, 0.5855], ["O", 0.6287, 0.5823, 0.5713], ["Si", 0.4663, 0.8108, 0.6919], ["N", 0.1312, 0.4669, 0.9461], ["N", 0.2877, 0.7258, 0.7435], ["N", 0.4562, 0.4214, 0.5753], ["N", 0.3919, 0.8887, 0.9709], ["Si", 0.6938, 0.8983, 0.8639], ["Si", 0.3295, 0.554, 0.5113], ["O", 0.8267, 0.5027, 0.5848], ["N", 0.3704, 0.2602, 0.7527], ["Si", 0.1835, 0.1505, 0.9336], ["N", 0.9363, 0.2474, 0.6796], ["O", 0.1132, 0.8837, 0.8658], ["N", 0.6298, 0.5769, 0.441], ["O", 0.52, 0.923, 0.4641], ["N", 0.847, 0.4376, 0.4503], ["N", 0.9169, 0.6947, 0.7993], ["N", 0.0193, 0.2927, 0.9003], ["Si", 0.8874, 0.2532, 0.9171], ["Si", 0.501, 0.2644, 0.6744], ["Si", 0.7664, 0.453, 0.8776], ["O", 0.3658, 0.2881, 0.6717], ["Si", 0.2134, 0.4903, 0.7492], ["N", 0.0051, 0.0956, 0.6068], ["Si", 0.0223, 0.6148, 0.6997], ["O", 0.5043, 0.6456, 0.7849], ["Si", 0.9652, 0.7493, 0.5512], ["Si", 0.8924, 0.3869, 0.6694], ["N", 0.5116, 0.361, 0.7898], ["Si", 0.0116, 0.8951, 0.4731], ["N", 0.6471, 0.1079, 0.976], ["Si", 0.6168, 0.6631, 0.7545], ["N", 0.9917, 0.4946, 0.6735], ["N", 0.4744, 0.0109, 0.5386], ["Si", 0.1608, 0.5179, 0.9023], ["O", 0.4573, 0.9361, 0.7131], ["Si", 0.7267, 0.1796, 0.5235], ["Si", 0.35, 0.2935, 0.4805], ["O", 0.4196, 0.2245, 0.515], ["Si", 0.6944, 0.3952, 0.7277], ["N", 0.8214, 0.9657, 0.8525], ["N", 0.7165, 0.2983, 0.7622], ["Si", 0.111, 0.6552, 0.4874], ["N", 0.9112, 0.3294, 0.9621], ["O", 0.4356, 0.2, 0.5984], ["N", 0.0963, 0.7259, 0.6766], ["O", 0.171, 0.6538, 0.9046], ["Si", 0.5597, 0.1058, 0.8534], ["Si", 0.1159, 0.1131, 0.8077], ["N", 0.5107, 0.6973, 0.7192], ["Si", 0.4909, 0.5693, 0.5646], ["O", 0.8128, 0.1584, 0.617], ["Si", 0.2302, 0.2669, 0.6661], ["Si", 0.2385, 0.9196, 0.8495], ["N", 0.7556, 0.4136, 0.6832], ["N", 0.2591, 0.0503, 0.5787], ["N", 0.7161, 0.4064, 0.834]]}, "structure_after_r2scan": {"lattice_angstrom": [[11.782, 0.0, 0.0], [0.0, 11.782, 0.0], [0.0, 0.0, 34.986]], "sites_fractional": [["Ga", 0.9865, 0.0053, 0.4135], ["In", 0.2709, 0.2674, 0.4094], ["Ga", 0.976, 0.5015, 0.4237], ["In", 0.2282, 0.7898, 0.4245], ["Ga", 0.4538, 0.9791, 0.4204], ["In", 0.7591, 0.2728, 0.431], ["Ga", 0.491, 0.4789, 0.4233], ["In", 0.6993, 0.7191, 0.4123], ["As", 0.1023, 0.3809, 0.3811], ["As", 0.395, 0.126, 0.3731], ["As", 0.1031, 0.8808, 0.3716], ["As", 0.3737, 0.636, 0.3875], ["As", 0.6172, 0.3684, 0.3796], ["As", 0.8727, 0.1428, 0.3811], ["As", 0.5932, 0.8757, 0.3773], ["As", 0.883, 0.6361, 0.3794], ["Ga", 0.9993, 0.2527, 0.3367], ["In", 0.2512, 0.0009, 0.3353], ["Ga", 0.998, 0.749, 0.3341], ["In", 0.249, 0.5066, 0.3403], ["Ga", 0.5083, 0.2528, 0.3348], ["In", 0.7471, 0.0007, 0.3386], ["Ga", 0.4873, 0.7409, 0.3367], ["In", 0.751, 0.4979, 0.3381], ["As", 0.1151, 0.125, 0.2947], ["As", 0.385, 0.375, 0.2947], ["As", 0.1151, 0.625, 0.2947], ["As", 0.385, 0.875, 0.2947], ["As", 0.6151, 0.125, 0.2947], ["As", 0.885, 0.375, 0.2947], ["As", 0.6151, 0.625, 0.2947], ["As", 0.885, 0.875, 0.2947], ["Ga", 0.0, 0.0, 0.2526], ["In", 0.25, 0.25, 0.2526], ["Ga", 0.0, 0.5, 0.2526], ["In", 0.25, 0.75, 0.2526], ["Ga", 0.5, 0.0, 0.2526], ["In", 0.75, 0.25, 0.2526], ["Ga", 0.5, 0.5, 0.2526], ["In", 0.75, 0.75, 0.2526], ["As", 0.1151, 0.375, 0.2105], ["As", 0.385, 0.125, 0.2105], ["As", 0.1151, 0.875, 0.2105], ["As", 0.385, 0.625, 0.2105], ["As", 0.6151, 0.375, 0.2105], ["As", 0.885, 0.125, 0.2105], ["As", 0.6151, 0.875, 0.2105], ["As", 0.885, 0.625, 0.2105], ["Ga", 0.0, 0.25, 0.1684], ["In", 0.25, 0.0, 0.1684], ["Ga", 0.0, 0.75, 0.1684], ["In", 0.25, 0.5, 0.1684], ["Ga", 0.5, 0.25, 0.1684], ["In", 0.75, 0.0, 0.1684], ["Ga", 0.5, 0.75, 0.1684], ["In", 0.75, 0.5, 0.1684], ["As", 0.1151, 0.125, 0.1263], ["As", 0.385, 0.375, 0.1263], ["As", 0.1151, 0.625, 0.1263], ["As", 0.385, 0.875, 0.1263], ["As", 0.6151, 0.125, 0.1263], ["As", 0.885, 0.375, 0.1263], ["As", 0.6151, 0.625, 0.1263], ["As", 0.885, 0.875, 0.1263], ["Ga", 0.009, 0.9939, 0.0871], ["In", 0.249, 0.2551, 0.0842], ["Ga", 0.9948, 0.5025, 0.0853], ["In", 0.2647, 0.7351, 0.0827], ["Ga", 0.5058, 0.9951, 0.0868], ["In", 0.7512, 0.2538, 0.0821], ["Ga", 0.5062, 0.4982, 0.0808], ["In", 0.7513, 0.7417, 0.0828], ["As", 0.1068, 0.3791, 0.0446], ["As", 0.4029, 0.1322, 0.0474], ["As", 0.1315, 0.8799, 0.0466], ["As", 0.3966, 0.6134, 0.0356], ["As", 0.6344, 0.3789, 0.0304], ["As", 0.8929, 0.1156, 0.0456], ["As", 0.6049, 0.8647, 0.0443], ["As", 0.8727, 0.6033, 0.0389], ["Ga", 0.9984, 0.2404, 0.0045], ["In", 0.2863, 0.9939, 0.0075], ["Ga", 0.9964, 0.7547, 0.0166], ["In", 0.2212, 0.5111, 0.9976], ["Ga", 0.557, 0.1991, 0.0062], ["In", 0.752, 0.9878, 0.0096], ["Ga", 0.4751, 0.7796, 0.9931], ["In", 0.7782, 0.4711, 0.9717], ["Si", 0.4066, 0.6422, 0.7501], ["O", 0.8992, 0.9035, 0.4461], ["N", 0.2351, 0.2123, 0.8907], ["O", 0.0086, 0.0566, 0.7165], ["N", 0.2646, 0.5341, 0.5589], ["Si", 0.4617, 0.2103, 0.7905], ["Si", 0.647, 0.4024, 0.7926], ["N", 0.4571, 0.6637, 0.6065], ["O", 0.905, 0.648, 0.721], ["Si", 0.301, 0.1761, 0.5954], ["N", 0.7173, 0.762, 0.7566], ["Si", 0.5237, 0.146, 0.5303], ["N", 0.7777, 0.273, 0.4921], ["O", 0.6928, 0.8928, 0.5145], ["Si", 0.9435, 0.4336, 0.5761], ["Si", 0.7556, 0.5802, 0.5552], ["N", 0.6453, 0.1824, 0.8266], ["O", 0.1196, 0.5713, 0.7312], ["Si", 0.1594, 0.726, 0.9466], ["O", 0.5285, 0.1311, 0.6858], ["Si", 0.0842, 0.9268, 0.9095], ["N", 0.0035, 0.0178, 0.794], ["Si", 0.093, 0.7818, 0.63], ["N", 0.4549, 0.6037, 0.5212], ["Si", 0.8556, 0.3914, 0.5018], ["N", 0.8254, 0.1157, 0.9208], ["N", 0.7636, 0.5132, 0.5116], ["N", 0.2645, 0.1814, 0.4635], ["Si", 0.7706, 0.6456, 0.895], ["Si", 0.0304, 0.3363, 0.7911], ["N", 0.8246, 0.7091, 0.5548], ["O", 0.2979, 0.9607, 0.4317], ["Si", 0.7533, 0.9129, 0.7479], ["Si", 0.8658, 0.0568, 0.5879], ["N", 0.7108, 0.5235, 0.9152], ["Si", 0.3185, 0.3987, 0.5569], ["N", 0.766, 0.0296, 0.7781], ["Si", 0.5453, 0.0373, 0.7207], ["N", 0.2511, 0.9609, 0.5049], ["Si", 0.3304, 0.9955, 0.5392], ["N", 0.1696, 0.4385, 0.8646], ["Si", 0.2253, 0.2462, 0.7496], ["N", 0.2761, 0.8219, 0.8174], ["N", 0.7278, 0.7215, 0.6275], ["Si", 0.2239, 0.0402, 0.4664], ["Si", 0.9359, 0.2011, 0.6315], ["Si", 0.8495, 0.9856, 0.9008], ["N", 0.7057, 0.9403, 0.9165], ["Si", 0.2066, 0.7753, 0.7049], ["N", 0.3261, 0.7755, 0.6718], ["Si", 0.307, 0.111, 0.8637], ["O", 0.1856, 0.3841, 0.6472], ["O", 0.1802, 0.1296, 0.767], ["O", 0.5434, 0.804, 0.6555], ["Si", 0.7349, 0.5238, 0.4653], ["N", 0.5456, 0.3714, 0.7069], ["N", 0.9761, 0.768, 0.6016], ["O", 0.5827, 0.9638, 0.8476], ["N", 0.118, 0.2345, 0.9674], ["O", 0.8735, 0.857, 0.9923], ["Si", 0.8686, 0.0488, 0.8141], ["N", 0.2032, 0.7063, 0.6071], ["O", 0.0839, 0.0631, 0.9144], ["Si", 0.8216, 0.7796, 0.6008], ["Si", 0.8081, 0.9338, 0.5358], ["N", 0.8934, 0.8712, 0.7421], ["O", 0.2466, 0.6244, 0.4839], ["N", 0.9462, 0.8967, 0.9189], ["N", 0.618, 0.2261, 0.5573], ["N", 0.6789, 0.7567, 0.8783], ["O", 0.9401, 0.8685, 0.5208], ["O", 0.6663, 0.9688, 0.7162], ["Si", 0.131, 0.2998, 0.868], ["N", 0.2138, 0.0499, 0.8331], ["Si", 0.3358, 0.713, 0.6264], ["N", 0.867, 0.1844, 0.8268], ["Si", 0.3138, 0.9433, 0.9342], ["Si", 0.867, 0.7318, 0.7574], ["N", 0.3301, 0.9735, 0.8852], ["N", 0.8262, 0.08, 0.5404], ["N", 0.0764, 0.6692, 0.5365], ["N", 0.8515, 0.5657, 0.8636], ["O", 0.9799, 0.2586, 0.7546], ["N", 0.9564, 0.378, 0.5339], ["N", 0.1399, 0.8711, 0.7402], ["N", 0.8001, 0.7212, 0.9361], ["O", 0.5848, 0.1293, 0.8986], ["Si", 0.5932, 0.6903, 0.633], ["N", 0.0946, 0.778, 0.4668], ["N", 0.7835, 0.3117, 0.8903], ["N", 0.2153, 0.1545, 0.6348], ["N", 0.6246, 0.1034, 0.4975], ["N", 0.0578, 0.5137, 0.5953], ["O", 0.5809, 0.7533, 0.9555], ["Si", 0.9118, 0.796, 0.9515], ["Si", 0.5322, 0.2992, 0.5897], ["O", 0.5904, 0.562, 0.6548], ["N", 0.5748, 0.3211, 0.6368], ["N", 0.5479, 0.1145, 0.7628], ["Si", 0.441, 0.3823, 0.7475], ["N", 0.2833, 0.0733, 0.9537], ["Si", 0.0121, 0.9543, 0.7488], ["O", 0.1354, 0.9162, 0.6327], ["N", 0.958, 0.4479, 0.8025], ["N", 0.0914, 0.2447, 0.8243], ["N", 0.4089, 0.3517, 0.4408], ["O", 0.0421, 0.5517, 0.4673], ["N", 0.0807, 0.0141, 0.4582], ["Si", 0.1451, 0.0422, 0.613], ["N", 0.1587, 0.2373, 0.7062], ["N", 0.3108, 0.403, 0.5082], ["Si", 0.9158, 0.568, 0.8192], ["N", 0.0243, 0.7172, 0.964], ["Si", 0.6833, 0.1515, 0.7799], ["N", 0.186, 0.8644, 0.9366], ["N", 0.9487, 0.3476, 0.6203], ["Si", 0.6783, 0.087, 0.9303], ["Si", 0.2275, 0.817, 0.7753], ["O", 0.2435, 0.6738, 0.9777], ["Si", 0.7621, 0.2596, 0.8443], ["N", 0.6651, 0.5105, 0.7564], ["Si", 0.0663, 0.439, 0.6354], ["Si", 0.152, 0.6041, 0.5736], ["Si", 0.0537, 0.3449, 0.9441], ["N", 0.3522, 0.5031, 0.7432], ["N", 0.1661, 0.3702, 0.7685], ["Si", 0.6755, 0.7959, 0.9278], ["Si", 0.0192, 0.1941, 0.716], ["Si", 0.5786, 0.9665, 0.5015], ["N", 0.4275, 0.1502, 0.8359], ["O", 0.253, 0.2901, 0.575], ["Si", 0.6194, 0.4342, 0.6629], ["N", 0.8166, 0.9203, 0.5851], ["O", 0.628, 0.58, 0.5721], ["Si", 0.4631, 0.8063, 0.6923], ["N", 0.1306, 0.465, 0.9457], ["N", 0.2855, 0.7217, 0.7445], ["N", 0.4559, 0.418, 0.5759], ["N", 0.3927, 0.8912, 0.9712], ["Si", 0.6918, 0.8957, 0.8642], ["Si", 0.3284, 0.5507, 0.5119], ["O", 0.8232, 0.4973, 0.5851], ["N", 0.367, 0.256, 0.7527], ["Si", 0.1813, 0.1496, 0.9334], ["N", 0.9347, 0.2414, 0.6792], ["O", 0.1108, 0.8809, 0.8668], ["N", 0.629, 0.5745, 0.4403], ["O", 0.5221, 0.919, 0.4634], ["N", 0.8462, 0.4373, 0.4506], ["N", 0.9193, 0.691, 0.7984], ["N", 0.0165, 0.2927, 0.9], ["Si", 0.8854, 0.2515, 0.917], ["Si", 0.499, 0.2601, 0.6743], ["Si", 0.7625, 0.4492, 0.877], ["O", 0.3639, 0.2845, 0.6716], ["Si", 0.2094, 0.4872, 0.7493], ["N", 0.005, 0.0916, 0.6068], ["Si", 0.0188, 0.6107, 0.7001], ["O", 0.5013, 0.6398, 0.7851], ["Si", 0.9646, 0.7462, 0.5515], ["Si", 0.891, 0.3814, 0.6698], ["N", 0.5087, 0.356, 0.7897], ["Si", 0.0122, 0.8921, 0.4728], ["N", 0.6459, 0.1065, 0.976], ["Si", 0.6138, 0.6576, 0.7544], ["N", 0.9901, 0.4891, 0.6742], ["N", 0.4758, 0.0057, 0.5379], ["Si", 0.1602, 0.5174, 0.902], ["O", 0.4544, 0.932, 0.7132], ["Si", 0.7267, 0.1773, 0.523], ["Si", 0.3509, 0.29, 0.481], ["O", 0.4189, 0.2199, 0.5159], ["Si", 0.6917, 0.3903, 0.7278], ["N", 0.8192, 0.9619, 0.8528], ["N", 0.7139, 0.2936, 0.7623], ["Si", 0.1104, 0.652, 0.4878], ["N", 0.9094, 0.3291, 0.962], ["O", 0.4368, 0.1946, 0.5984], ["N", 0.0936, 0.7212, 0.6769], ["O", 0.1739, 0.6525, 0.9054], ["Si", 0.5567, 0.1018, 0.8534], ["Si", 0.1126, 0.1096, 0.8076], ["N", 0.5078, 0.6933, 0.7196], ["Si", 0.4905, 0.5661, 0.5651], ["O", 0.8121, 0.1548, 0.6163], ["Si", 0.2282, 0.262, 0.6659], ["Si", 0.2354, 0.9165, 0.85], ["N", 0.7538, 0.4084, 0.6834], ["N", 0.2611, 0.0445, 0.5789], ["N", 0.7123, 0.4011, 0.834]]}, "definitions": "The barrier for holes is the channel's valence edge less the insulator's, and that for electrons is the insulator's conduction edge less the channel's. By our own rule, the glass's valence edge passes over one filled level for every 20 anions, which in oxides usually puts it 0.2 to 0.7 eV under the highest, and with nitrogen can put it further. Its conduction edge passes over up to as many empty levels that are spread over fewer than ten atoms.", "notes_on_the_results": {"why_null": "Most of this design's stacks have no gap, so charge can cross their interfaces and pin the line-up. The mean barriers are left null, as are those of each stack with no gap."}, "run_times": ["r²SCAN and HSE06 on the channel's crystal in our DFT code (8 atoms): 279 s on 16 vCPUs (AMD EPYC).", "melt, quench and vibrations of the glass with PET-MAD, 6 runs (129 atoms): 2,822 to 3,154 s each on 4 vCPUs (AMD EPYC).", "r²SCAN relaxation of the glass in our DFT code, 5 runs (129 atoms): 83 to 142 s each on 16 vCPUs (AMD EPYC, Intel Xeon).", "levels of the glass in our DFT code, once with HSE06 and twice with dielectric-dependent PBE0, 5 runs (129 atoms): 141 to 441 s each on 16 vCPUs (AMD EPYC, Intel Xeon).", "r²SCAN relaxation of the glass in our DFT code, with no result: 363 s on 16 vCPUs (Intel Xeon).", "melt and quench of the insulator on the channel with PET-MAD, 10 runs (278 atoms): 580 to 1,343 s each on 16 vCPUs (AMD EPYC, Intel Xeon).", "r²SCAN relaxation of the stack in our DFT code, 10 runs (278 atoms): 230 to 910 s each on 16 vCPUs (AMD EPYC, Intel Xeon)."]}